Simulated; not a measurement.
{"material": "amorphous Si₀.₈P₀.₂O₂.₁ on 4H-SiC", "family": "amorphous insulators on GaN and silicon carbide", "design": {"channel": "4H-SiC", "host": "Si", "guest": "P", "share": 0.2, "nitrogen": 0}, "what": "one cell of amorphous Si₀.₈P₀.₂O₂.₁", "formula": "O84P8Si32", "method": "Quenched from the melt with the learned potential PET-MAD, which also gave the vibrations, and relaxed with its cell in r²SCAN (our DFT code). The gap with vibrations is from one snapshot, so its difference from the gap at rest is noisy. A gap is at Γ. It passes over one filled level for every 20 anions, and up to as many empty ones that are spread over fewer than ten atoms. The optical permittivity is from r²SCAN in VASP.", "check_against_measurements": {"summary": "Barriers for holes were compared with 18 photoemission values from three groups, mostly of simple oxides on GaN. A change of insulator within one group's values was 0.63 eV off, against 1.03 eV for predicting no change, but among the metal oxides alone it was hardly better than predicting no change. Barriers for electrons failed the same check (1.6 eV off, no better than no change), and oxynitrides, the interface's own dipole and the other properties are unchecked.", "properties": {"barrier for holes": {"bar": "missed, with an error in a change of 0.63 eV, where 0.5 was allowed and predicting no change gives 1.03", "least_change_taken_as_resolved": "0.65 eV"}}, "failed": {"barrier for electrons": "an error in a change of 1.63 eV, against a bar of 0.50 and 1.60 for predicting no change"}}, "known_limit": "Against 12 measured cases on GaN and SiC, ten of this method's conduction edges were within about 0.8 eV, as often high as low. MgO's was about 3 eV too low, and that of an oxide of Al and Ti 1.5 eV too high. So a change in the barrier for electrons between insulators was no better than predicting none.", "caveats": ["By our own rule, a cell is partly crystallised if its cations' strongest Bragg peak is over half a perfect crystal's. Glassy ones have 0.15 to 0.4 of it, and some lie between.", "The hybrid's gaps of these glasses can miss those of real films by about 2 eV either way. Silica's is 9.9 eV against a measured 8.9 (Afanas'ev and Stesmans, 2000), and MgO's barriers on GaN are 2.3 eV for holes and 0.1 for electrons, against a measured 1.2 and 2.8 (Supardan and colleagues, 2019)."], "quench_ps": 13.8, "partly_crystallised": false, "density_g_cm3": 2.162, "optical_permittivity_zz": 2.091, "gap_ev": {"r2scan": 5.875, "hse06": 6.972, "dielectric_dependent_pbe0": 10.12, "dielectric_dependent_pbe0_with_vibrations": 9.643}, "cations": {"P": {"anions_around": 4.0, "median_bond_angstrom": 1.562}, "Si": {"anions_around": 4.031, "median_bond_angstrom": 1.617}}, "largest_force_left_ev_angstrom": 0.057, "structure_from_learned_potential": {"lattice_angstrom": [[12.439, 0.0, 0.0], [0.0, 12.439, 0.0], [0.0, 0.0, 12.439]], "sites_fractional": [["Si", 0.4996, 0.0578, 0.42], ["O", 0.7664, 0.2409, 0.3563], ["O", 0.3053, 0.5454, 0.7297], ["O", 0.9497, 0.0135, 0.0736], ["Si", 0.3403, 0.2596, 0.1485], ["P", 0.2952, 0.479, 0.8345], ["O", 0.2247, 0.9103, 0.7554], ["O", 0.1567, 0.2741, 0.9346], ["Si", 0.9026, 0.2706, 0.8736], ["Si", 0.3385, 0.9117, 0.3078], ["Si", 0.2102, 0.6536, 0.968], ["O", 0.3236, 0.9058, 0.9822], ["O", 0.0902, 0.6211, 0.3671], ["O", 0.6137, 0.5693, 0.4463], ["O", 0.7144, 0.0722, 0.243], ["Si", 0.5328, 0.8424, 0.5091], ["Si", 0.6153, 0.1428, 0.7494], ["O", 0.4038, 0.8334, 0.5337], ["Si", 0.1319, 0.0391, 0.358], ["Si", 0.3125, 0.7562, 0.4742], ["O", 0.5651, 0.9692, 0.4939], ["Si", 0.2551, 0.8547, 0.0787], ["O", 0.2568, 0.7251, 0.0654], ["O", 0.792, 0.3338, 0.8913], ["O", 0.0752, 0.0104, 0.2448], ["O", 0.1694, 0.447, 0.8358], ["O", 0.9317, 0.205, 0.9818], ["O", 0.1073, 0.5878, 0.014], ["O", 0.7531, 0.5944, 0.0902], ["O", 0.5972, 0.7864, 0.6065], ["O", 0.5786, 0.469, 0.6313], ["O", 0.447, 0.9821, 0.3273], ["O", 0.2286, 0.0868, 0.8736], ["Si", 0.5648, 0.3038, 0.1227], ["O", 0.7278, 0.9146, 0.9556], ["O", 0.8722, 0.8907, 0.4919], ["O", 0.8574, 0.7447, 0.9932], ["O", 0.3416, 0.7885, 0.3504], ["O", 0.8751, 0.0657, 0.3795], ["Si", 0.29, 0.0211, 0.7808], ["Si", 0.64, 0.2698, 0.357], ["O", 0.3689, 0.3892, 0.8485], ["O", 0.6565, 0.6239, 0.731], ["O", 0.5696, 0.1735, 0.1122], ["Si", 0.8616, 0.7627, 0.5103], ["Si", 0.7218, 0.9409, 0.8288], ["O", 0.598, 0.9688, 0.1064], ["P", 0.3383, 0.3779, 0.5156], ["P", 0.6448, 0.649, 0.1363], ["Si", 0.2541, 0.7833, 0.7744], ["O", 0.1279, 0.5973, 0.5693], ["O", 0.8904, 0.175, 0.1933], ["O", 0.4109, 0.9864, 0.8201], ["O", 0.3148, 0.9019, 0.1822], ["O", 0.2607, 0.4542, 0.5654], ["P", 0.6722, 0.4993, 0.7139], ["O", 0.3344, 0.6329, 0.5114], ["O", 0.5107, 0.1543, 0.6745], ["Si", 0.663, 0.343, 0.8948], ["P", 0.1197, 0.3293, 0.8274], ["O", 0.2883, 0.3252, 0.4158], ["O", 0.2975, 0.5636, 0.9288], ["O", 0.5744, 0.7739, 0.4044], ["O", 0.6245, 0.0265, 0.8083], ["P", 0.0122, 0.5297, 0.0685], ["Si", 0.8832, 0.1262, 0.0715], ["O", 0.6242, 0.3558, 0.0188], ["Si", 0.8154, 0.1387, 0.2937], ["Si", 0.0727, 0.0042, 0.1149], ["O", 0.2338, 0.3165, 0.2059], ["O", 0.4399, 0.3385, 0.126], ["O", 0.6973, 0.8242, 0.7803], ["O", 0.8065, 0.7363, 0.6249], ["O", 0.7221, 0.1504, 0.6742], ["O", 0.1785, 0.7707, 0.4777], ["O", 0.3189, 0.1935, 0.0397], ["O", 0.0548, 0.0074, 0.4576], ["Si", 0.6282, 0.8725, 0.0262], ["Si", 0.416, 0.8792, 0.895], ["O", 0.9048, 0.0739, 0.5925], ["O", 0.7803, 0.7088, 0.4229], ["O", 0.57, 0.161, 0.3811], ["O", 0.6555, 0.7688, 0.1009], ["O", 0.1353, 0.1063, 0.0648], ["Si", 0.2534, 0.246, 0.3165], ["O", 0.1442, 0.2727, 0.7282], ["Si", 0.2557, 0.5915, 0.612], ["P", 0.8623, 0.6408, 0.045], ["O", 0.7782, 0.4654, 0.6773], ["Si", 0.9268, 0.0083, 0.4827], ["O", 0.9138, 0.541, 0.9806], ["Si", 0.3976, 0.1595, 0.6131], ["O", 0.6315, 0.4507, 0.8234], ["O", 0.2423, 0.9736, 0.3696], ["O", 0.6116, 0.2377, 0.8386], ["O", 0.3573, 0.1852, 0.2598], ["Si", 0.6911, 0.7417, 0.6834], ["O", 0.6137, 0.3281, 0.2421], ["O", 0.9512, 0.6228, 0.1387], ["Si", 0.2104, 0.1622, 0.9758], ["O", 0.3765, 0.7783, 0.8233], ["O", 0.7567, 0.1088, 0.0431], ["O", 0.8279, 0.9937, 0.7751], ["O", 0.1309, 0.8945, 0.0763], ["Si", 0.8411, 0.1021, 0.7013], ["O", 0.1608, 0.1677, 0.3602], ["O", 0.405, 0.1096, 0.4939], ["O", 0.9839, 0.7192, 0.5113], ["P", 0.095, 0.6719, 0.4726], ["O", 0.3047, 0.0978, 0.6771], ["O", 0.5282, 0.8473, 0.9488], ["Si", 0.6592, 0.6767, 0.3866], ["O", 0.2488, 0.7187, 0.6653], ["O", 0.6258, 0.3557, 0.4531], ["O", 0.5498, 0.5906, 0.1028], ["O", 0.4406, 0.4378, 0.4777], ["Si", 0.6587, 0.0808, 0.1256], ["O", 0.6687, 0.6508, 0.2589], ["O", 0.9989, 0.3569, 0.8512], ["Si", 0.5693, 0.4607, 0.5008], ["O", 0.177, 0.7286, 0.867], ["O", 0.0305, 0.4251, 0.1148], ["O", 0.9031, 0.1904, 0.772], ["O", 0.3698, 0.2886, 0.5956]]}, "structure_after_r2scan": {"lattice_angstrom": [[12.456, -0.195, 0.09], [-0.195, 12.234, 0.317], [0.09, 0.317, 12.563]], "sites_fractional": [["Si", 0.4987, 0.0668, 0.4124], ["O", 0.7707, 0.2462, 0.3466], ["O", 0.3177, 0.5304, 0.7283], ["O", 0.9452, 0.0052, 0.0816], ["Si", 0.3401, 0.2619, 0.1413], ["P", 0.295, 0.4788, 0.8418], ["O", 0.2202, 0.913, 0.7559], ["O", 0.1474, 0.2723, 0.9334], ["Si", 0.9021, 0.2623, 0.8635], ["Si", 0.3397, 0.9171, 0.3055], ["Si", 0.2095, 0.6523, 0.9747], ["O", 0.3099, 0.9127, 0.9843], ["O", 0.0972, 0.6395, 0.3785], ["O", 0.6147, 0.5805, 0.4387], ["O", 0.7161, 0.0688, 0.2506], ["Si", 0.5403, 0.856, 0.5143], ["Si", 0.6135, 0.1284, 0.738], ["O", 0.4105, 0.8442, 0.5382], ["Si", 0.1321, 0.0403, 0.3549], ["Si", 0.3196, 0.7654, 0.4826], ["O", 0.5697, 0.9852, 0.4889], ["Si", 0.2503, 0.8517, 0.0858], ["O", 0.2581, 0.7206, 0.0705], ["O", 0.7912, 0.3234, 0.8729], ["O", 0.0713, 0.0063, 0.2485], ["O", 0.1674, 0.4529, 0.8392], ["O", 0.9301, 0.1951, 0.9724], ["O", 0.1117, 0.5751, 0.0273], ["O", 0.7598, 0.5936, 0.1176], ["O", 0.6047, 0.8066, 0.6147], ["O", 0.5782, 0.453, 0.6131], ["O", 0.4489, 0.9899, 0.3224], ["O", 0.2231, 0.0926, 0.8693], ["Si", 0.5697, 0.2929, 0.1107], ["O", 0.7218, 0.9088, 0.9518], ["O", 0.8743, 0.8934, 0.4975], ["O", 0.8711, 0.7741, 0.1032], ["O", 0.3464, 0.7937, 0.3579], ["O", 0.8818, 0.0737, 0.3796], ["Si", 0.2835, 0.0282, 0.779], ["Si", 0.6465, 0.2787, 0.339], ["O", 0.3609, 0.3867, 0.8721], ["O", 0.6385, 0.6132, 0.7114], ["O", 0.569, 0.1586, 0.116], ["Si", 0.8666, 0.763, 0.518], ["Si", 0.7164, 0.9248, 0.8235], ["O", 0.6101, 0.9474, 0.1229], ["P", 0.3388, 0.3829, 0.5054], ["P", 0.6471, 0.6427, 0.1541], ["Si", 0.2491, 0.7851, 0.7828], ["O", 0.1323, 0.5954, 0.5776], ["O", 0.8917, 0.1757, 0.1861], ["O", 0.4033, 0.9994, 0.8217], ["O", 0.3161, 0.8994, 0.1829], ["O", 0.2643, 0.4552, 0.5596], ["P", 0.6662, 0.4901, 0.6957], ["O", 0.3421, 0.642, 0.526], ["O", 0.5125, 0.1494, 0.6618], ["Si", 0.6623, 0.325, 0.8785], ["P", 0.1199, 0.3318, 0.8245], ["O", 0.2853, 0.3304, 0.4094], ["O", 0.2971, 0.5712, 0.925], ["O", 0.5842, 0.789, 0.4148], ["O", 0.6181, 0.0038, 0.7896], ["P", 0.999, 0.5271, 0.0559], ["Si", 0.8827, 0.1198, 0.0711], ["O", 0.6261, 0.3396, 0.0003], ["Si", 0.8185, 0.1416, 0.2912], ["Si", 0.0673, 0.9945, 0.1213], ["O", 0.2396, 0.3272, 0.197], ["O", 0.4478, 0.3328, 0.1152], ["O", 0.6979, 0.7992, 0.7928], ["O", 0.8053, 0.7321, 0.6301], ["O", 0.724, 0.1456, 0.6676], ["O", 0.1869, 0.7797, 0.495], ["O", 0.3127, 0.1957, 0.0373], ["O", 0.0586, 0.0076, 0.459], ["Si", 0.6223, 0.8662, 0.0276], ["Si", 0.4059, 0.8908, 0.9008], ["O", 0.9089, 0.078, 0.589], ["O", 0.7886, 0.7131, 0.4283], ["O", 0.5672, 0.1733, 0.3678], ["O", 0.6339, 0.7409, 0.0732], ["O", 0.1331, 0.0962, 0.0623], ["Si", 0.2532, 0.254, 0.3101], ["O", 0.1565, 0.2828, 0.7281], ["Si", 0.2596, 0.5899, 0.6209], ["P", 0.8715, 0.6566, 0.0953], ["O", 0.7759, 0.4712, 0.6617], ["Si", 0.931, 0.0131, 0.483], ["O", 0.9153, 0.6035, 0.9881], ["Si", 0.3992, 0.1599, 0.6033], ["O", 0.6257, 0.4313, 0.8032], ["O", 0.2435, 0.9781, 0.3632], ["O", 0.6109, 0.2145, 0.8321], ["O", 0.3524, 0.1879, 0.2565], ["Si", 0.6882, 0.7367, 0.6848], ["O", 0.6287, 0.3279, 0.2186], ["O", 0.9577, 0.5862, 0.1619], ["Si", 0.2065, 0.161, 0.9731], ["O", 0.37, 0.787, 0.8334], ["O", 0.7558, 0.1001, 0.048], ["O", 0.8228, 0.9807, 0.7658], ["O", 0.1248, 0.8825, 0.0922], ["Si", 0.841, 0.0964, 0.6955], ["O", 0.1566, 0.1726, 0.3508], ["O", 0.4031, 0.1117, 0.4866], ["O", 0.989, 0.7216, 0.5252], ["P", 0.1008, 0.6797, 0.4856], ["O", 0.3012, 0.1028, 0.6706], ["O", 0.5156, 0.8657, 0.9581], ["Si", 0.6665, 0.6946, 0.389], ["O", 0.2467, 0.7097, 0.685], ["O", 0.6282, 0.3682, 0.4264], ["O", 0.5622, 0.5589, 0.1586], ["O", 0.4405, 0.4463, 0.4598], ["Si", 0.6604, 0.0691, 0.1348], ["O", 0.6768, 0.6957, 0.2599], ["O", 0.9977, 0.3539, 0.835], ["Si", 0.5695, 0.4633, 0.4835], ["O", 0.1686, 0.7327, 0.879], ["O", 0.9845, 0.4096, 0.0557], ["O", 0.9045, 0.1803, 0.7675], ["O", 0.3772, 0.2914, 0.5833]]}, "run_times": ["r²SCAN and HSE06 on the channel's crystal in our DFT code (8 atoms): 8 s on 16 vCPUs (Intel Xeon).", "melt, quench and vibrations of the glass with PET-MAD, 6 runs (124 atoms): 1,257 to 6,115 s each on 4 vCPUs (AMD EPYC, Intel Xeon).", "r²SCAN relaxation of the glass in our DFT code, 6 runs (124 atoms): 129 to 330 s each on 16 vCPUs (AMD EPYC, Intel Xeon).", "levels of the glass in our DFT code, once with HSE06 and twice with dielectric-dependent PBE0, 6 runs (124 atoms): 301 to 378 s each on 16 vCPUs (AMD EPYC).", "melt and quench of the insulator on the channel with PET-MAD, 10 runs (273 atoms): 1,399 to 3,862 s each on 16 vCPUs (AMD EPYC, Intel Xeon).", "r²SCAN relaxation of the stack in our DFT code, 10 runs (369 atoms): 152 to 382 s each on 16 vCPUs (AMD EPYC, Intel Xeon)."]}